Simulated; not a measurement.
{"formula": "InGa7N8", "space_group": "Cm", "property": "Pockels effect", "method": {"name": "r²SCAN perturbation theory for χ⁽²⁾, the Raman tensors, the Born charges and the vibrations at Γ, in a clamped cell at 0 K and at low optical frequency", "program": "The DFT code, with our own scripts for combining those by Veithen, Gonze and Ghosez's formula", "known_error": "In our tests on ten bulk crystals with gaps over 1.5 eV in r²SCAN, a main entry was typically 16% from the measured one and 0.6 to 1.3 times it, but three or four times off against films of AlN and GaN, and other entries were rougher."}, "notes": ["r is in Voigt's notation, with x along a, y along b and z normal to both. Symmetry gives the entries that aren't listed, and all change sign in the inverted crystal.", "Each largest value is over all polarisations of the light and directions of the field. The field's sense, which isn't given, is the one that makes r positive, and its parts' signs follow that.", "A field E changes the refractive index n by −n³rE/2.", "The electrons' and the ions' parts are given for the six largest entries only.", "The remaining notes are on the crystal's structure and ground state.", "The gap in r²SCAN is typically 20 to 30% too narrow, by our tests."], "values": {"largest_r_pm_per_V": 0.75, "largest_n3r_pm_per_V": 10.5, "largest_n3r_over_the_permittivity_along_the_field_pm_per_V": 0.95, "of_the_largest_r": {"light_polarised": "along a", "field": "at θ = 88° from z and φ = 0° from x", "electrons_part_pm_per_V": -0.36, "ions_part_pm_per_V": 1.11, "clamped_permittivity_along_the_field": 11.0, "vibrations_that_give_most": [{"frequency_cm-1": 514, "part_pm_per_V": 1.09, "kinetic_energy": "84% on N and 15% on Ga"}]}, "r_pm_per_V": {"r11": 0.75, "r21": -0.48, "r31": -0.47, "r62": -0.19, "r53": -0.19, "r42": 0.11, "r23": 0.11, "r33": -0.1, "r13": 0.03, "r51": 0.01}, "electrons_parts_pm_per_V": {"r11": -0.36, "r21": 0.21, "r31": 0.22, "r62": 0.21, "r53": 0.21, "r42": 0.2}, "ions_parts_pm_per_V": {"r11": 1.11, "r21": -0.69, "r31": -0.7, "r62": -0.4, "r53": -0.41, "r42": -0.09}, "refractive_indices_for_light_polarised": {"along b": 2.375, "at θ = 4° from z and φ = 180° from x": 2.376, "at θ = 86° from z and φ = 0° from x": 2.41}}, "structure": {"cell": {"a": 10.509, "b": 6.455, "c": 7.669, "beta": 133.15}, "sites": [["In", "2a", 0, 0, 0], ["Ga", "2a", 0.0865, 0, 0.6668], ["Ga", "2a", 0.501, 0, 0.0054], ["Ga", "2a", 0.578, 0, 0.6665], ["Ga", "4b", 0.2498, 0.2524, 0.5026], ["Ga", "4b", 0.3363, 0.2496, 0.1729], ["N", "2a", 0.2018, 0, 0.0009], ["N", "2a", 0.2747, 0, 0.6686], ["N", "2a", 0.69, 0, 0.0039], ["N", "2a", 0.7544, 0, 0.6489], ["N", "4b", 0.0246, 0.2636, 0.1807], ["N", "4b", 0.4376, 0.2522, 0.5038]], "relaxed_in": "r²SCAN", "starting_structure": "an ordered model of a disordered alloy, made by putting other elements into a structure from the Materials Project or the Crystallography Open Database and relaxing it with the learned potential PET-OMat"}, "ground_state": {"method": "r²SCAN", "program": "dft", "energy_above_hull_meV_per_atom": 30, "magnetic_order": "none"}, "notes_on_the_results": {"notes": ["The electrons' response keeps r²SCAN's own gap, which is about 1.9 eV on its k-mesh, though a mesh can miss the band edges. The cell is clamped, as above its acoustic resonances, so the part that a piezoelectric strain adds is left out.", "The product n³r is largest for about the same light and field as r.", "The ratio of n³r to the clamped permittivity along the field is largest for about the same light and field as r."]}, "run_times": {"this_property": ["r²SCAN DFPT Raman tensors and χ⁽²⁾ with their ground state (16 atoms, 4×4×4 k-mesh, 6×6×6 k-mesh for the density and further k-points of its own for the field's response): 9.2 min on 16 vCPUs (AMD EPYC).", "r²SCAN DFPT Γ-point phonons, permittivity and Born charges with their ground state (16 atoms, 96 k-points, 336-point k-mesh for the density and further k-points of its own for the field's response): 2.1 min on 16 vCPUs (AMD EPYC).", "Together these used 3.0 vCPU-hours."]}}